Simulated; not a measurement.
{"title": "AsH₂C(CH₃)₃(g) + Cl* → AsHC(CH₃)₃* + HCl(g), at a surface In atom at the trench's edge on InAs(001)-β2(2×4)", "sort": "exchange with a surface group", "process": "epitaxy on InAs from the vapour, or its doping, pretreatment or contamination", "equation": "AsH₂C(CH₃)₃(g) + Cl* → AsHC(CH₃)₃* + HCl(g)", "surface": "InAs(001)-β2(2×4): two As dimers on top and one in a trench. It is clean but for the reacting site. The site is a threefold atom at the trench's edge and the dimer atom that it bears (In and As), of which the first bears Cl and the second H. The step takes place at the first of those two atoms. In the equation, * marks a group on the surface.", "molecules": ["tert-butylarsine"], "series": [{"series": "exchange with a surface group, as the reaction changes (crystal: InAs; face: (001)-β2(2×4); cover of the other sites: none; other atom's group: H; at a surface In atom at the trench's edge)", "what_changes": "the reaction", "here": "AsH₂C(CH₃)₃(g) + Cl* → AsHC(CH₃)₃* + HCl(g)"}, {"series": "exchange with a surface group, as the crystal changes (reaction: AsH₂C(CH₃)₃(g) + Cl* → AsHC(CH₃)₃* + HCl(g); face: (001)-β2(2×4); cover of the other sites: none; site: a threefold atom at the trench's edge and the dimer atom that it bears; other atom's group: H)", "what_changes": "the crystal", "here": "InAs, at a surface In atom at the trench's edge"}], "method": {"slab": "The slab has 7 atomic layers, and was built at the bulk's r²SCAN+rVV10 lattice constants. Its lowest two layers are held, as is the underside's ending of H on three dangling bonds in four. The top's reconstruction and cover were chosen, and weren't tested against others. For this record DFT relaxed all but the 56 held atoms of the slab's 126 (In₄₄As₅₆H₂₅Cl), in a periodic cell of 17.20 by 17.20 Å at 90° (2.96 nm²) that is 27.5 Å high.", "dft": "Plane-wave PAW DFT in our DFT code, with a cutoff of 510 eV (around which the plane waves fade out), the single k-point (0.25, 0.25), Gaussian smearing of 0.02 eV and a dipole correction. Each gas is one molecule in a box, at the same cutoff. Structures were converged on r²SCAN+rVV10's own forces, to 0.03 eV/Å unless a doubt says otherwise, by our optimiser, in which a learned potential only chooses the next point. Each energy is then a single point with a search for lower electronic states, magnetic ones included. The values in HSE06-D3(BJ), rev-vdW-DF2 and RPBE are such single points on r²SCAN+rVV10's structures, and not those methods' own minima or saddles. RPBE has no dispersion term, so can put a state that dispersion binds, as it does a large adsorbed molecule, far too high.", "search": "Paths were searched with the potential PET-MAD (PET-MAD-S 1.6, learned from r²SCAN without spin), with D3(BJ) added. From 1 choice of reacting atoms it relaxed 112 poses with the bonds half made, tried to climb from 16 of them to saddles, and drove the bonds from 10 other starts, and found 13 paths, repeats included. 3 of the lowest paths were then tried in DFT. The record gives one that runs downhill from the gas if there is one, and otherwise the lowest, preferring those without side reactions. Each saddle has a negative curvature in DFT, and was followed down on both sides. A lower path, or another reaction altogether, may exist. Any barrier between the gas and the path's start wasn't searched for in DFT.", "zero_point_terms": "They are harmonic, from the vibrations of 10 atoms at and around the reacting bonds, with all the others held. Each is for r²SCAN+rVV10's own states, and needn't suit a method whose value is between others. None is given for a value whose free molecule isn't wholly among those atoms.", "warnings": "The optimiser's points go through the program's interface for dynamics, which can warn of a trajectory's energy whenever the search jumps to an unrelated structure. A real change of electronic state at a given structure shows against its single point, and is then listed as a doubt."}, "known_errors": ["This sort of step hasn't been checked against measurements. Where 17 of our saddles' energies from the gas were set against experiments, mostly for small molecules on silicon and metals, r²SCAN+rVV10 was off by 0.38 eV on average (70% of their mean size), and too low in 16. On the same structures the error was 0.30 eV (55%) in rev-vdW-DF2, 0.28 eV (51%) in RPBE.", "In 94 random steps of this kind, a second search with two to four times the tries found a path more than 0.1 eV lower, or one with no barrier, in 6, where barriers averaged 1.0 eV. Six slower ones hadn't ended, and neither search can find a mechanism that wasn't among its routes.", "On our structures, mostly of non-metals, VASP's single points repeated 133 of r²SCAN+rVV10's barriers to 0.008 eV on average (1% of their mean size), and 159 reaction energies to 0.012 eV (1%). A finer k-mesh moved such values by under 0.01 eV on average (under 1%), and by 0.17 eV at most.", "Energies are electronic ones, extrapolated to no smearing, with no zero-point, thermal or entropy terms and no spin–orbit coupling. They hold for this slab and coverage, and the slab's size wasn't varied for this case."], "doubts": ["Some of these results are doubtful; see the notes after them."], "reacting_bonds": {"site_and_mechanism": "the molecule's H atom bonds to the surface group's Cl atom, and the rest of the molecule stays on the surface", "bonds_to_form": ["H141–Cl126"], "bonds_to_break": ["As127–H141"], "pairs_that_the_search_drew_together": ["As127–In14"], "bonds_free_to_break_or_stay": ["In14–Cl126"]}, "outcome": "One saddle was found on the path. The path's largest rise is from the path's start to the products apart.", "values": [{"quantity": "barrier", "definition": "The energy of the saddle less that of the path's start.", "eV": {"r²SCAN+rVV10": 1.34, "HSE06-D3(BJ)": 1.37, "rev-vdW-DF2": 1.15, "RPBE": 1.29}, "agreement": "The slab's 3 methods with dispersion span 0.22 eV, or 16% of r²SCAN+rVV10's value.", "zero_point_term_to_add_eV": {"r²SCAN+rVV10": -0.05}}, {"quantity": "saddle's energy from the gas", "definition": "The energy of the saddle less that of the reactants apart. It's negative where the saddle lies below the gas's level.", "eV": {"r²SCAN+rVV10": 0.29, "HSE06-D3(BJ)": 0.06, "rev-vdW-DF2": 0.32, "RPBE": 1.22}, "agreement": "The slab's 3 methods with dispersion agree on the sign, and span 0.26 eV, or 90% of r²SCAN+rVV10's value. RPBE, without dispersion, has the same sign as r²SCAN+rVV10."}, {"quantity": "reverse barrier", "definition": "The energy of the saddle less that of the path's end.", "eV": {"r²SCAN+rVV10": 0.03, "HSE06-D3(BJ)": 0.01, "rev-vdW-DF2": 0.04, "RPBE": 0.01}, "agreement": "The slab's 3 methods with dispersion span 0.03 eV.", "zero_point_term_to_add_eV": {"r²SCAN+rVV10": 0.02}}, {"quantity": "largest rise", "definition": "Each method's own largest rise from one state to a later one, between the reactants and the products, among the states that it calculated. In r²SCAN+rVV10 it's from the path's start to the products apart.", "eV": {"r²SCAN+rVV10": 1.91, "HSE06-D3(BJ)": 1.99, "rev-vdW-DF2": 1.62, "RPBE": 1.35}, "agreement": "The slab's 3 methods with dispersion span 0.37 eV, or 19% of r²SCAN+rVV10's value.", "zero_point_term_to_add_eV": {"r²SCAN+rVV10": -0.07}}, {"quantity": "adsorption energy", "definition": "The energy of the path's start less that of the reactants apart. It's negative where the gas binds, before it reacts. Only places near the reacting sites were searched.", "eV": {"r²SCAN+rVV10": -1.05, "HSE06-D3(BJ)": -1.31, "rev-vdW-DF2": -0.84, "RPBE": -0.07}, "agreement": "The slab's 3 methods with dispersion agree on the sign, and span 0.47 eV, or 45% of r²SCAN+rVV10's value. RPBE, without dispersion, has the same sign as r²SCAN+rVV10."}, {"quantity": "reaction energy", "definition": "The energy of the products apart less that of the reactants apart. It's negative where the step releases energy. The surface after was relaxed from this path's end, and may not be in its lowest form.", "eV": {"r²SCAN+rVV10": 0.86, "HSE06-D3(BJ)": 0.67, "rev-vdW-DF2": 0.78, "RPBE": 1.27}, "agreement": "The slab's 3 methods with dispersion agree on the sign, and span 0.19 eV, or 22% of r²SCAN+rVV10's value. RPBE, without dispersion, has the same sign as r²SCAN+rVV10."}, {"quantity": "reaction energy to the lowest product found", "definition": "The same equation's energy, to the lowest product of a separate search over sites and conformers, which a learned potential proposed and DFT relaxed. No path to that product was calculated. This case's series take this value. In it In14 is bonded to As127, As31, As27 and As4; As127 is bonded to H142, C128 and In14.", "eV": {"r²SCAN+rVV10": 0.29, "HSE06-D3(BJ)": 0.07, "rev-vdW-DF2": 0.26, "RPBE": 0.77}, "agreement": "The slab's 3 methods with dispersion agree on the sign, and span 0.22 eV, or 76% of r²SCAN+rVV10's value. RPBE, without dispersion, has the same sign as r²SCAN+rVV10."}, {"quantity": "reaction energy before anything leaves", "definition": "The energy of the path's end less that of the reactants apart.", "eV": {"r²SCAN+rVV10": 0.25, "HSE06-D3(BJ)": 0.05, "rev-vdW-DF2": 0.28, "RPBE": 1.21}, "agreement": "The slab's 3 methods with dispersion agree on the sign, and span 0.23 eV, or 92% of r²SCAN+rVV10's value. RPBE, without dispersion, has the same sign as r²SCAN+rVV10."}, {"quantity": "desorption energy of what leaves", "definition": "The energy of the products apart less that of the path's end. It includes the surface's relaxation afterwards, and no barrier to it was searched for.", "eV": {"r²SCAN+rVV10": 0.6, "HSE06-D3(BJ)": 0.62, "rev-vdW-DF2": 0.5, "RPBE": 0.07}, "agreement": "The slab's 3 methods with dispersion agree on the sign, and span 0.12 eV, or 20% of r²SCAN+rVV10's value. RPBE, without dispersion, has the same sign as r²SCAN+rVV10.", "zero_point_term_to_add_eV": {"r²SCAN+rVV10": 0.0}}], "rate_constants": {"about": "log₁₀ of rates in s⁻¹ over one saddle at one site, by harmonic transition-state theory. Each takes its method's energies, and r²SCAN+rVV10's quantum vibrations of the atoms that the zero-point terms cover, with those under 50 cm⁻¹ raised to that. The spread is that of the methods with dispersion. It isn't the whole error, since tunnelling, other paths, anharmonic motion and the other atoms' entropy are left out. None is given where a barrier is too low for the theory, or from a molecule that the method binds by under 3kT. They haven't been checked against measurements, and aren't rates of growth or etching.", "tables": [{"of": "From the path's start over the saddle. The molecule can desorb instead, so this doesn't rank gases by how readily they react. The products lie above this saddle, so the whole step can be far slower.", "rates": [{"celsius": 400, "log10_per_second": {"r²SCAN+rVV10": 3.6, "HSE06-D3(BJ)": 3.4, "rev-vdW-DF2": 5.0, "RPBE": null}, "spread_in_decades": 1.6}, {"celsius": 550, "log10_per_second": {"r²SCAN+rVV10": 5.5, "HSE06-D3(BJ)": 5.3, "rev-vdW-DF2": 6.6, "RPBE": null}, "spread_in_decades": 1.3}, {"celsius": 700, "log10_per_second": {"r²SCAN+rVV10": 6.7, "HSE06-D3(BJ)": 6.6, "rev-vdW-DF2": 7.7, "RPBE": null}, "spread_in_decades": 1.1}]}]}, "states": {"about": "All of these are r²SCAN+rVV10's, unless a key names another method. An atom's number is its place in the cell, and a bonded neighbour is any atom within about 1.3 times the sum of the covalent radii, which at a saddle can be a mere contact. Energies count from the surface before the step, with any arriving gas far away. An imaginary wavenumber is from DFT's curvature along a direction that the optimiser's model gave, so its size is a lower limit. Stiff vibrations are the harmonic ones above 1300 cm⁻¹, of the atoms around the reacting bonds alone. Bader's charges are left out where their basins were doubtful, and on a slab with covalent bonds between like atoms, where their signs can mislead. Löwdin's are on another scale, and are too positive by the electrons that their orbitals miss, as their mean shows. A slab's gap and edges are those of the whole thin slab at its k-points, surface states and underside included, so they aren't the material's own. Those points omit Γ, so they can overstate even the slab's gap, and serve only to compare states. Where a molecule has no bound empty level, its LUMO is a state of its box. The dipole is the whole cell's, and is positive where its positive end is on top.", "in_order": [{"state": "the surface before the step", "is": "a minimum", "lengths_Å": {"In14–Cl126": 2.38}, "stiff_vibrations_per_cm": [2196], "bonded_neighbours_Å": {"In14": "Cl126 2.38, As31 2.63, As27 2.66, As4 2.69", "Cl126": "In14 2.38"}, "loewdin_charges_e": {"In14": 0.46, "Cl126": -0.37, "mean of all atoms": 0.03}, "gap_eV": {"r²SCAN+rVV10": 1.12, "HSE06-D3(BJ)": 1.49}, "band_edges_from_the_vacuum_eV": {"r²SCAN+rVV10": {"highest_filled": -5.29, "lowest_empty": -4.16}, "HSE06-D3(BJ)": {"highest_filled": -5.48, "lowest_empty": -3.99}}, "dipole_e_Å": -0.68}, {"state": "the arriving gas", "is": "a molecule of AsC₄H₁₁", "lengths_Å": {"As127–H141": 1.52}, "stiff_vibrations_per_cm": [2159, 2173], "bonded_neighbours_Å": {"As127": "H142 1.52, H141 1.52, C128 2.01", "H141": "As127 1.52"}, "loewdin_charges_e": {"As127": 0.2, "H141": 0.0, "mean of all atoms": 0.03}, "homo_lumo_gap_eV": {"r²SCAN+rVV10": 5.76, "HSE06-D3(BJ)": 5.99}}, {"state": "the path's start", "is": "a minimum", "energy_eV": -1.05, "lengths_Å": {"H141–Cl126": 3.35, "As127–H141": 1.51, "As127–In14": 5.0, "In14–Cl126": 2.39}, "stiff_vibrations_per_cm": [2167, 2192, 2241], "bonded_neighbours_Å": {"In14": "Cl126 2.39, As31 2.63, As27 2.64, As4 2.70", "Cl126": "In14 2.39", "As127": "H141 1.51, H142 1.51, C128 1.99, In11 2.77", "H141": "As127 1.51"}, "loewdin_charges_e": {"In14": 0.45, "Cl126": -0.39, "As127": 0.41, "H141": 0.04, "mean of all atoms": 0.03}, "gap_eV": {"r²SCAN+rVV10": 1.14, "HSE06-D3(BJ)": 1.5}, "dipole_e_Å": -0.2, "other_bonds_since_the_reactants": "In11–As127 formed"}, {"state": "the saddle", "is": "a saddle", "energy_eV": 0.29, "lengths_Å": {"H141–Cl126": 1.31, "As127–H141": 3.11, "As127–In14": 5.02, "In14–Cl126": 3.0}, "angles_deg": {"As127–H141–Cl126": 135, "In14–Cl126–H141": 100}, "imaginary_wavenumber_per_cm": 149, "stiff_vibrations_per_cm": [2145, 2192, 2573], "bonded_neighbours_Å": {"In14": "As27 2.58, As31 2.59, As4 2.70, Cl126 3.00", "Cl126": "H141 1.31, In14 3.00", "As127": "H142 1.52, C128 2.02, In11 2.63", "H141": "Cl126 1.31"}, "loewdin_charges_e": {"In14": 0.37, "Cl126": -0.08, "As127": 0.02, "H141": 0.26, "mean of all atoms": 0.03}, "gap_eV": {"r²SCAN+rVV10": 1.12, "HSE06-D3(BJ)": 1.49}, "dipole_e_Å": -0.39, "other_bonds_since_the_reactants": "In11–As127 formed"}, {"state": "the path's end", "is": "a minimum", "energy_eV": 0.25, "lengths_Å": {"H141–Cl126": 1.39, "As127–H141": 3.56, "As127–In14": 5.01, "In14–Cl126": 3.01}, "stiff_vibrations_per_cm": [1537, 2144, 2192], "bonded_neighbours_Å": {"In14": "As27 2.58, As31 2.59, As4 2.72, Cl126 3.01", "Cl126": "H141 1.39, In14 3.01", "As127": "H142 1.52, C128 2.03, In11 2.63", "H141": "Cl126 1.39"}, "loewdin_charges_e": {"In14": 0.39, "Cl126": -0.17, "As127": 0.05, "H141": 0.2, "mean of all atoms": 0.03}, "gap_eV": {"r²SCAN+rVV10": 1.12, "HSE06-D3(BJ)": 1.48}, "dipole_e_Å": -0.49, "other_bonds_since_the_reactants": "In11–As127 formed"}, {"state": "the surface after the step", "is": "a minimum", "lengths_Å": {"As127–In14": 5.27}, "stiff_vibrations_per_cm": [2153, 2193], "bonded_neighbours_Å": {"In14": "As31 2.57, As27 2.58, As4 2.67", "As127": "H142 1.52, C128 2.03, In11 2.63"}, "loewdin_charges_e": {"In14": 0.39, "As127": 0.05, "mean of all atoms": 0.03}, "gap_eV": {"r²SCAN+rVV10": 1.11, "HSE06-D3(BJ)": 1.47}, "band_edges_from_the_vacuum_eV": {"r²SCAN+rVV10": {"highest_filled": -5.12, "lowest_empty": -4.02}, "HSE06-D3(BJ)": {"highest_filled": -5.33, "lowest_empty": -3.86}}, "dipole_e_Å": -0.44, "other_bonds_since_the_reactants": "In11–As127 formed"}, {"state": "the leaving gas", "is": "a molecule of HCl", "lengths_Å": {"H141–Cl126": 1.28}, "stiff_vibrations_per_cm": [2971], "bonded_neighbours_Å": {"Cl126": "H141 1.28", "H141": "Cl126 1.28"}, "loewdin_charges_e": {"Cl126": -0.19, "H141": 0.28, "mean of all atoms": 0.05}, "homo_lumo_gap_eV": {"r²SCAN+rVV10": 7.77, "HSE06-D3(BJ)": 8.29}}]}, "structures": {"about": "Positions in Å of the reacting groups and the atoms that hold them, with the vacuum along +z. The slab is periodic in its plane, so two bonded atoms may be printed a cell apart. The minima and saddles are r²SCAN+rVV10's.", "the path's start": "As4 8.65 7.45 15.77; In11 10.44 1.97 14.52; In14 10.83 6.56 14.46; As27 10.84 4.24 13.18; As31 10.96 8.59 12.80; Cl126 12.72 6.43 15.93; As127 12.65 2.23 16.17; C128 13.24 0.73 17.35; C129 13.17 -0.56 16.52; H130 13.51 -1.40 17.13; H131 12.13 -0.77 16.22; H132 13.79 -0.50 15.63; C133 14.66 0.99 17.82; H134 14.97 0.19 18.49; H135 15.36 1.02 16.98; H136 14.74 1.93 18.37; C137 12.26 0.66 18.52; H138 12.52 -0.19 19.15; H139 12.31 1.56 19.13; H140 11.23 0.52 18.18; H141 12.48 3.34 17.18; H142 13.94 2.71 15.54", "the saddle": "As4 8.70 7.44 15.74; In11 10.66 1.88 14.89; In14 10.65 6.51 14.13; As27 10.84 4.10 13.21; As31 10.97 8.66 12.74; Cl126 13.49 6.40 15.09; As127 12.76 2.52 16.34; C128 13.05 0.86 17.45; C129 12.75 -0.42 16.68; H130 13.00 -1.30 17.28; H131 11.68 -0.48 16.45; H132 13.31 -0.47 15.74; C133 14.53 0.87 17.86; H134 14.74 0.02 18.51; H135 15.18 0.80 16.98; H136 14.78 1.79 18.40; C137 12.16 0.96 18.68; H138 12.32 0.09 19.34; H139 12.37 1.86 19.26; H140 11.10 0.97 18.41; H141 13.74 5.12 14.95; H142 13.68 2.07 15.22", "the path's end": "As4 8.76 7.41 15.72; In11 10.70 1.86 14.90; In14 10.76 6.47 14.13; As27 10.84 4.06 13.19; As31 10.99 8.64 12.74; Cl126 13.67 6.15 14.82; As127 12.69 2.49 16.48; C128 13.08 0.73 17.40; C129 12.85 -0.48 16.50; H130 13.16 -1.40 17.03; H131 11.79 -0.59 16.26; H132 13.42 -0.41 15.57; C133 14.54 0.79 17.83; H134 14.79 -0.11 18.41; H135 15.21 0.83 16.96; H136 14.74 1.66 18.46; C137 12.16 0.66 18.62; H138 12.36 -0.27 19.17; H139 12.32 1.50 19.29; H140 11.11 0.65 18.33; H141 14.18 4.94 14.36; H142 13.72 2.29 15.37"}, "notes_on_the_results": {"doubts": ["Another proposed path, which might be lower, came to nothing in DFT. It reacted in another way first.", "At the saddle none of the step's own bonds is clearly forming or breaking: each is either well beyond a bond's length or little changed by the unstable mode, in which H141 moves most. So it's either a very loose saddle or that of another motion on the way, such as a group's turning. Values that rest on it are this path's, and a better path may lie lower.", "This path's product lies 0.6 eV above the lowest that was found in r²SCAN+rVV10, so the rise to it is this path's alone, and the step's may be far lower."]}, "run_times": ["relaxations with the learned potential PET-MAD and D3(BJ) (126 atoms): 28 s on 8 vCPUs (Intel Xeon).", "search for the step's paths with the learned potential PET-MAD and D3(BJ), 2 runs (142 atoms): 2,729 to 3,878 s each on 16 vCPUs (AMD EPYC).", "r²SCAN+rVV10 relaxation in our DFT code, with the learned potential PET-MAD choosing the steps, 11 runs (126 to 142 atoms): 128 to 575 s each on 16 vCPUs (AMD EPYC, Intel Xeon).", "r²SCAN+rVV10 single point in our DFT code, with a search for lower electronic states, 14 runs (126 to 142 atoms): 266 to 600 s each on 16 vCPUs (AMD EPYC, AMD EPYC 9755, Intel Xeon, Intel Xeon 6975P-C).", "r²SCAN+rVV10 relaxation of a molecule in our DFT code, with the learned potential PET-MAD choosing the steps, 2 runs (2 to 16 atoms): 17 to 36 s each on 8 vCPUs (AMD EPYC, Intel Xeon).", "r²SCAN+rVV10 single point of a molecule in our DFT code, with a search for lower electronic states, 2 runs (2 to 16 atoms): 24 to 28 s each on 8 vCPUs (AMD EPYC, Intel Xeon).", "r²SCAN+rVV10 search for saddles and their ends in our DFT code, with the learned potential PET-MAD choosing the steps (142 atoms): 7,125 s on 16 vCPUs (AMD EPYC).", "search for the lowest product with the learned potential PET-MAD and D3(BJ), 2 runs (142 atoms): 394 to 506 s each on 16 vCPUs (Intel Xeon).", "rev-vdW-DF2 single point in our DFT code, with a search for lower electronic states, 2 runs (126 to 140 atoms): 277 to 332 s each on 16 vCPUs (AMD EPYC 9755, Intel Xeon).", "RPBE single point in our DFT code, with a search for lower electronic states, 2 runs (126 to 140 atoms): 224 to 774 s each on 16 vCPUs (Intel Xeon).", "HSE06-D3(BJ) single point in our DFT code, with a search for lower electronic states, 2 runs (126 to 140 atoms): 43 to 62 s each on one H100.", "rev-vdW-DF2 single point of a molecule in our DFT code, with a search for lower electronic states, 2 runs (2 to 16 atoms): 18 to 19 s each on 8 vCPUs (AMD EPYC, Intel Xeon).", "RPBE single point of a molecule in our DFT code, with a search for lower electronic states, 2 runs (2 to 16 atoms): 7 to 15 s each on 8 vCPUs (AMD EPYC).", "HSE06-D3(BJ) single point of a molecule in our DFT code, with a search for lower electronic states, 2 runs (2 to 16 atoms): 12 to 27 s each on 8 vCPUs (AMD EPYC).", "rev-vdW-DF2 single points on 4 structures in our DFT code, with a search for lower electronic states (142 atoms): 847 s on 16 vCPUs (AMD EPYC).", "RPBE single points on 4 structures in our DFT code, with a search for lower electronic states (142 atoms): 1,315 s on 16 vCPUs (Intel Xeon).", "HSE06-D3(BJ) single points on 4 structures in our DFT code, with a search for lower electronic states (142 atoms): 186 s on one H100.", "r²SCAN+rVV10 force constants by finite differences in our DFT code, 5 runs (126 to 142 atoms): 2,488 to 4,577 s each on 16 vCPUs (Intel Xeon).", "r²SCAN+rVV10 force constants by finite differences in our DFT code, 2 runs (2 to 16 atoms): 50 to 74 s each on 8 vCPUs (AMD EPYC, Intel Xeon)."]}